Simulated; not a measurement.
{"formula": "KBiGeTe3", "space_group": "P3m1", "property": "relaxed structure and formation energy", "method": {"name": "r²SCAN+rVV10", "program": "dft"}, "notes": ["A learned potential took the relaxation's first steps, and DFT finished it. No distortion of lower symmetry was looked for, except any that an order of spins or orbitals brings, so the crystal may be unstable against one.", "The values with spin–orbit coupling rest on a further run, with no atom moved. All the others leave it out. In our tests on four compounds of Pb, formation energies lay 0.12 eV per atom below measured enthalpies on average without the coupling, and 0.03 below with it.", "The hull is built from a list of measured and predicted phases of these elements, in the same method. Most of those were relaxed by a learned potential and then loosely by DFT, which in a few left the potential's cell as it was.", "Without spin–orbit coupling, which lowers free atoms of Tl, Pb, Bi and Po, the cohesive energy is too high.", "A label such as Te1 counts that element's sites, in the structure's order.", "Our list of phases has no other structure of this formula, so none was compared.", "Its two gaps alone don't show whether spin–orbit coupling has inverted the bands.", "Without spin–orbit coupling, the gap in r²SCAN+rVV10 of a compound of Pb, Bi or Po can be far wider than the real one, as it is in PbTe and Bi₂Te₃.", "With spin–orbit coupling a gap in r²SCAN+rVV10 is usually too narrow, unless the bands are inverted, so it needn't be nearer the real one than the gap without."], "structure": {"cell": {"a": 4.393, "c": 11.84}, "sites": [["K", "1a", 0, 0, 0], ["Bi", "1b", "1/3", "2/3", 0.3575], ["Ge", "1c", "2/3", "1/3", 0.6764], ["Te", "1a", 0, 0, 0.5131], ["Te", "1b", "1/3", "2/3", 0.7967], ["Te", "1c", "2/3", "1/3", 0.2017]], "relaxed_in": "r²SCAN+rVV10", "before_relaxation": {"source": "a calculated one, made by putting other elements into a structure from the Materials Project or the Crystallography Open Database and relaxing it with the learned potential PET-OMat", "space_group": "P3m1", "cell": {"a": 4.471, "c": 11.939}, "sites": [["K", "1a", 0, 0, 0], ["Bi", "1b", "1/3", "2/3", 0.3603], ["Ge", "1c", "2/3", "1/3", 0.6773], ["Te", "1a", 0, 0, 0.514], ["Te", "1b", "1/3", "2/3", 0.7949], ["Te", "1c", "2/3", "1/3", 0.2071]]}}, "values": {"formation_energy_eV_per_atom": -0.474, "energy_above_hull_meV_per_atom": 35, "cohesive_energy_eV_per_atom": 2.98, "band_gap_eV": 1.22, "gap_is_direct": false, "least_direct_gap_eV": 1.4, "density_g_per_cm3": 5.9, "volume_Å3_per_atom": 32.98, "magnetic_order": "none", "formation_energy_with_spin_orbit_eV_per_atom": -0.433, "band_gap_with_spin_orbit_eV": 0.4, "least_direct_gap_with_spin_orbit_eV": 0.69, "dimensions_of_bonding": 3, "is_polar": true, "nearest_neighbours_Å": {"Ge–Te": 2.91, "Bi–Te": 3.14, "K–Te": 3.48}, "neighbours": {"K": "6 Te (3 at 3.48 and 3 at 3.50 Å) [KTe₆ octahedron, angles 78 to 102°]", "Bi": "6 Te at 3.14 Å [BiTe₆ octahedron]", "Ge": "6 Te (3 at 2.91 and 3 at 3.19 Å) [GeTe₆ octahedron, angles 87 to 98°]", "Te1": "3 Bi at 3.14 Å and 3 Ge at 3.19 Å", "Te2": "3 Ge at 2.91 Å and 3 K at 3.50 Å", "Te3": "3 Bi at 3.14 Å and 3 K at 3.48 Å"}, "lowest_mixture_of_other_formulas": [{"formula": "KBiTe2", "space_group": "R-3m", "share_of_atoms": 0.667, "formation_energy_eV_per_atom": -0.729, "structure_is_by_analogy": true}, {"formula": "GeTe", "space_group": "R-3m", "share_of_atoms": 0.333, "formation_energy_eV_per_atom": -0.069, "structure_is_from": "Alexandria"}], "energy_above_that_mixture_meV_per_atom": 35}, "notes_on_the_results": {"notes": ["Through its 6 Te, Bi shares edges with 6 Bi and 3 Ge, and corners with 3 Ge. Through its 6 Te, Ge shares edges with 3 Bi and 6 Ge, and corners with 3 Bi. That count leaves out K.", "The formation energy is relative to bcc K, rhombohedral Bi, diamond Ge and trigonal Te.", "No moments survive from a start with parallel spins.", "The band gap is indirect, from a point near k = (0.1, 0.1, 0.5) to Γ. The least direct gap lies at a point near k = (0.11, 0, 0.4). Here k is in the reciprocal axes of the conventional cell."], "on_the_method": {"known_error": "On compounds with a large volume per atom in our tests, it missed measured formation enthalpies by 0.06 eV per atom and volumes by 1.7% on average. Its competing phases and elements may have used any of our builds. Put on one zero, their energies agreed within 0.13 meV per atom in nine of ten, but about one magnetic run in fifty ended in another state."}}, "run_times": {"relaxation_and_ground_state": ["The learned potential PET-MAD, first guess at the structure, which DFT may not use (6 atoms): 14 s on 4 vCPUs (AMD EPYC).", "r²SCAN+rVV10 single point, 2 runs (6 atoms): 6 s (36 k-points) and 18 s (50 k-points, spin-polarised) on 4 vCPUs (Intel Xeon).", "r²SCAN+rVV10 relaxation (6 atoms, 50 k-points, 7 steps): 19 s on 4 vCPUs (Intel Xeon).", "r²SCAN+rVV10 relaxation (6 atoms, 243 k-points, 7 steps): 28 s on 16 vCPUs (Intel Xeon).", "r²SCAN+rVV10 single point with band energies, 4 runs (6 atoms, 54 k-points): from 12 s (bands at 31 k-points) to 20 s (bands at 58 k-points) on 4 vCPUs (Intel Xeon), summing to 68 s.", "r²SCAN+rVV10+SOC single point with band energies (6 atoms, 36 k-points, bands at 11 k-points): 24 s on 4 vCPUs (Intel Xeon).", "r²SCAN+rVV10+SOC single point with band energies (6 atoms, 36 k-points, with a search for the band edges over many further k-points): 5 s on 16 vCPUs (AMD EPYC).", "Together these used 19 vCPU-minutes."]}}